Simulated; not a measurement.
{"formula": "Ba2MnSi2O7", "space_group": "C2/c", "property": "relaxed structure and formation energy", "method": {"name": "r²SCAN+U (U = 1.7 eV on Mn)", "program": "dft", "known_error": "On oxides and halides with a U in our tests, it missed measured formation enthalpies by 0.03 eV per atom and volumes by 1% on average. Its competing phases and elements may have used any of our builds. Put on one zero, their energies agreed within 0.13 meV per atom in nine of ten, but about one magnetic run in fifty ended in another state."}, "notes": ["A learned potential took the relaxation's first steps, and DFT finished it. No distortion of lower symmetry was looked for, except any that an order of spins or orbitals brings, so the crystal may be unstable against one.", "The hull is built from a list of measured and predicted phases of these elements, in the same method. Most of those were relaxed by a learned potential and then loosely by DFT, which in a few left the potential's cell as it was.", "The energies of the metals with a U, and of O₂, F₂ and Cl₂, each have a shift that is fitted to measured formation enthalpies.", "A label such as O1 counts that element's sites, in the structure's order.", "The formation energy is relative to bcc Ba, Mn's fitted energy, diamond Si and O₂'s fitted energy.", "In our tests on oxides of divalent Mn or Ni, the gap in r²SCAN with a U was mostly too narrow, by up to 1.8 eV.", "r²SCAN+U can choose the wrong magnetic order, or give one to a crystal that really has none."], "structure": {"cell": {"a": 8.539, "b": 10.72, "c": 8.626, "beta": 111.48}, "sites": [["Ba", "8f", 0.2255, 0.0419, 0.4739], ["Mn", "4e", 0, 0.7387, 0.25], ["Si", "8f", 0.113, 0.2848, 0.1398], ["O", "4e", 0, 0.3339, 0.25], ["O", "8f", 0.0269, 0.3558, 0.962], ["O", "8f", 0.1113, 0.1348, 0.1329], ["O", "8f", 0.2026, 0.153, 0.7633]], "relaxed_in": "r²SCAN+U (U = 1.7 eV on Mn)", "before_relaxation": {"source": "a calculated one from the Open Quantum Materials Database", "space_group": "C2/c", "cell": {"a": 8.55, "b": 10.724, "c": 8.632, "beta": 111.52}, "sites": [["Ba", "8f", 0.2258, 0.0427, 0.4742], ["Mn", "4e", 0, 0.7394, 0.25], ["Si", "8f", 0.113, 0.285, 0.1391], ["O", "4e", 0, 0.3353, 0.25], ["O", "8f", 0.0252, 0.3569, 0.9605], ["O", "8f", 0.1112, 0.134, 0.133], ["O", "8f", 0.202, 0.1515, 0.7631]]}}, "values": {"formation_energy_eV_per_atom": -3.126, "energy_above_hull_meV_per_atom": 7, "band_gap_eV": 3.72, "gap_is_direct": false, "least_direct_gap_eV": 3.79, "density_g_per_cm3": 4.5, "volume_Å3_per_atom": 15.31, "magnetic_order": "antiferromagnetic", "kind_of_order_is_decided_in_this_method": true, "net_moment_μB_per_formula_unit": 0.0, "dimensions_of_bonding": 3, "is_polar": false, "nearest_neighbours_Å": {"Si–O": 1.61, "Mn–O": 2.03, "Ba–O": 2.72}, "neighbours": {"Ba": "8 O at 2.72 to 2.98 Å", "Mn": "4 O (2 at 2.03 and 2 at 2.05 Å) [MnO₄ tetrahedron, angles 99 to 120°]", "Si": "4 O (1 at 1.61, 2 at 1.63 and 1 at 1.67 Å) [SiO₄ tetrahedron, angles 103 to 116°]", "O1": "2 Si at 1.67 Å (143° apart) and 2 Ba at 2.98 Å", "O2 and O4": "1 Si at 1.63 Å, 1 Mn at 2.03 to 2.05 Å (Si–O–Mn 116 to 119°) and 2 Ba at 2.73 to 2.84 Å", "O3": "1 Si at 1.61 Å and 3 Ba (1 at 2.72, 1 at 2.86 and 1 at 2.91 Å)"}, "shortest_distances_of_other_pairs_Å": {"Mn–Si": 3.13, "Si–Si": 3.17, "Ba–Si": 3.38, "Ba–Mn": 3.91}, "lowest_mixture_of_other_formulas": [{"formula": "BaMn2Si2O7", "space_group": "C2/c", "share_of_atoms": 0.5, "formation_energy_eV_per_atom": -2.874, "structure_is_from": "the Materials Project"}, {"formula": "Ba2SiO4", "space_group": "Pnma", "share_of_atoms": 0.292, "formation_energy_eV_per_atom": -3.348, "structure_is_from": "the Materials Project"}, {"formula": "BaSiO3", "space_group": "C2/c", "share_of_atoms": 0.208, "formation_energy_eV_per_atom": -3.331, "structure_is_from": "the Materials Project"}], "energy_above_that_mixture_meV_per_atom": -18}, "notes_on_the_results": {"notes": ["Through its 8 O, Ba shares edges with 5 Ba and 3 Si, and corners with 1 Ba, 4 Mn and 3 Si. Through its 4 O, Mn shares corners with 8 Ba and 4 Si. Through its 4 O, Si shares edges with 3 Ba, and corners with 3 Ba, 2 Mn and 1 Si (Si–O–Si 143°).", "The crystal lies 7 meV per atom above another structure of this formula, one from OQMD in space group P-42_1m. That structure has a formation energy of −3.133 eV per atom and 15.7 Å³ per atom, and is listed with 24 atoms in its primitive cell. On its own mesh of k-points, that structure's gap is 3.5 eV in r²SCAN+U (a full calculation may find another magnetic order, and a gap that differs by about 1 eV).", "Occupations of the d shells' natural orbitals, out of 1 for each spin, with U = 1.7 eV on Mn: Mn, majority 1.00, 0.99 × 4 and minority 0.08, 0.07, 0.06, 0.04, 0.03.", "The band gap is indirect, from a point near k = (0.67, 0, −0.56) to Γ. The least direct gap lies at Γ. Here k is in the reciprocal axes of the conventional cell."]}, "run_times": {"relaxation_and_ground_state": ["The learned potential PET-OMat, first guess at the structure, which DFT may not use (24 atoms): 10 s on 4 vCPUs (AMD EPYC).", "r²SCAN+U single point, 17 runs (spin-polarised): from 9 s (24 atoms, 30 k-points) to 47 s (24 atoms, 120 k-points) on 16 vCPUs (AMD EPYC), summing to 4.5 min.", "r²SCAN+U relaxation (24 atoms, 30 k-points, spin-polarised, 6 steps): 22 s on 16 vCPUs (AMD EPYC).", "r²SCAN+U single point with band energies, 2 runs (24 atoms, 120 k-points, spin-polarised): 37 s (bands at 15 k-points) and 54 s (bands at 73 k-points) on 16 vCPUs (AMD EPYC).", "Together these used 1.7 vCPU-hours."]}}